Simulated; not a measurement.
{"formula": "Ge3SeS2", "space_group": "P2_1/m", "property": "point defect", "of": {"defect": "Se on S's site", "site": ["S", "2e", 0.7333, 0.25, 0.9491]}, "method": {"name": "r²SCAN+rVV10 supercell at one k-point, searched from several starting structures in PBEsol, corrected for its size, and set against HSE06's band edges", "program": "VASP 6.6.1, with our DFT code for the band edges and the permittivity, and pydefect 0.10.1 for the correction"}, "notes": ["Charges from +2 to −2 were calculated, in a supercell of 72 atoms whose images lie 11.6 Å apart. There, at one mean-value k-point, away from Γ, VASP relaxed 16 defect structures with PBEsol, and then, with r²SCAN+rVV10, the best at each charge that the defect held. A relaxation stops, often at its first step in the second functional, once it is predicted to gain under 4 meV more in the first or 8 meV in the second, and that gain is counted. One that runs out of steps may have up to 50 meV left. The size correction (after Kumagai and Oba) uses a static permittivity of 18 to 32 by axis. Of two sites it is on the one that is lowest at a charge of 0, by 0.01 eV in PBEsol. Its other charges were started only there, and on another site its levels may differ.", "An electron that might trap itself beside it wasn't sought. Only the nearest neighbours are listed, so longer bonds may be left out."], "caution": "Some of these results are doubtful; see the notes after them.", "values": {"host_band_gap_eV": 0.9, "stable_charges": [0], "transition_levels": [], "formation_energy_with_fermi_level_at_valence_band_top_eV": {"0": -0.02}, "formation_energy_with_fermi_level_in_mid_gap_eV": -0.02, "growth_for_these_energies": {"favours_the_defect": "most", "chemical_potentials_from_elements_at_0_K_eV": {"Se": -0.48, "S": -0.6}, "in_equilibrium_with": ["the phases into which the crystal would decompose, in its place", "elemental Ge", "solid GeS₂ from the Materials Project", "solid GeSe from Alexandria"]}}, "structure": {"cell": {"a": 5.785, "b": 3.664, "c": 12.435, "beta": 98.87}, "sites": [["Ge", "2e", 0.1215, 0.25, 0.1519], ["Ge", "2e", 0.255, 0.25, 0.4931], ["Ge", "2e", 0.3393, 0.25, 0.8312], ["Se", "2e", 0.5227, 0.25, 0.2841], ["S", "2e", 0.7333, 0.25, 0.9491], ["S", "2e", 0.9478, 0.25, 0.6117]], "relaxed_in": "r²SCAN+rVV10", "starting_structure": "a calculated one from the Alexandria database"}, "ground_state": {"method": "r²SCAN+rVV10", "program": "our DFT code", "energy_above_hull_meV_per_atom": 64, "magnetic_order": "none"}, "notes_on_the_results": {"notes": ["Aligned by the mean electrostatic potential, HSE06's valence-band top lies 0.14 eV below r²SCAN+rVV10's, and its conduction-band bottom 0.19 eV above r²SCAN+rVV10's, whose gap is 0.57 eV with the supercell's settings. Unless it is said below, a deep level stays put while those edges move, so its depth changes by that edge's shift.", "The defect is neutral at every Fermi level, with no level in the gap.", "At a charge of 0, it has 4 Ge at 2.55 to 3.09 Å, where S had 4 Ge at 2.44 to 3.11 Å.", "These energies put the crystal 64 meV per atom above its competing phases of other formulas, so it is taken as level with them, which narrows the chemical potentials' range or fixes them.", "No growth is in equilibrium with so unstable a crystal. Its own atoms' chemical potentials are on average 0.06 eV higher than those that are used, and one element's may be many times that, which would shift the formation energies, but not the levels. When neutral it costs about nothing, so it mixes freely with the host.", "The remaining notes are on the crystal's structure and ground state.", "At its size, the gap in r²SCAN+rVV10 is typically 20 to 40% too narrow, by our tests, and can be under half the real one."], "on_the_method": {"known_error": "This sort of defect wasn't checked systematically, but donors' levels deeper than 0.1 eV were 0.4 eV from measured ones on average, and anion vacancies' 0.6 eV; formation energies were 0.5 eV off for Schottky and Frenkel pairs, nearly all in halides, and a like calculation of neutral oxygen vacancies was 0.8 eV off."}}, "run_times": {"this_property": ["Our DFT code, r²SCAN single point, 2 runs (12 atoms): 9 s (40 k-points) and 20 s (144 k-points) on 4 vCPUs (AMD EPYC).", "Our DFT code, r²SCAN single point with band energies (12 atoms, 100 k-points, bands at 148 k-points): 15 s on 16 vCPUs (AMD EPYC).", "Our DFT code, r²SCAN single point with band energies, 2 runs (12 atoms, 100 k-points): 17 s (bands at 22 k-points) and 17 s (bands at 30 k-points) on 4 vCPUs (AMD EPYC).", "Our DFT code, HSE06 single point with band energies (12 atoms, 70 k-points, bands at 6 k-points): 3.4 min on 16 vCPUs (AMD EPYC).", "Our DFT code, r²SCAN single point with band energies (12 atoms, 70 k-points, bands at 4 k-points): 19 s on 4 vCPUs (AMD EPYC).", "Our DFT code, r²SCAN DFPT Γ-point phonons, permittivity and Born charges with their ground state (12 atoms, 100 k-points, further k-points of its own for the field's response): 1.7 min on 16 vCPUs (AMD EPYC).", "pydefect, finite-size charge corrections, 12 runs: 2 to 4 s each on 4 vCPUs (AMD EPYC), summing to 35 s.", "Its runs, timed or not, include those on the perfect crystal, and any on an element, but not those behind its hull of competing phases."]}}